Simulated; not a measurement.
{"film": "TiSi2", "face": "C49-TiSi₂(021)", "precursor": "TiF4", "co_reactants": ["SiH3CH3"], "about": "A calculated cycle of thermal atomic layer deposition (ALD), in growth on one face of the film itself, so it says nothing of nucleation on another material. Its values are calculated, and use a measurement only where they say so. The precursor and the process may never have been tried, and volatility wasn't calculated. * marks an adsorbed species, (g) a gas and (s) a solid. Formulas show which atoms are joined, and no multiple bonds.", "caveat": "In rev-vdW-DF2's tests of this slab with Cl, CO and an adatom, a finer k-mesh than the energies' moved an energy of adsorption by up to 0.010 eV (0.7%), a wider cell (where the site was the same) by 0.01 eV (0.8%), and more held layers by 0.04 eV (3.3%), where the percentages are of those energies' mean size. By rev-vdW-DF2's static energies this ending would take up more Si even at the film's Si-poor limit, so a lone fragment here binds to a face that would probably be partly covered. The solid TiSi2 of a cycle's reactions is the usual form, against which this one's static energy is -0.015 eV an atom in rev-vdW-DF2. The film is taken to be this form of the crystal, though it may grow in another, or be amorphous.", "series": ["Thermal ALD on C49-TiSi₂(021) with SiH3CH3, in which the metal's precursor changes", "Thermal ALD on C49-TiSi₂(021) from TiF4, in which the co-reactant changes", "Thermal ALD from TiF4 and SiH3CH3, in which the film or its face changes"], "conditions": "TiF4 at 10 Pa for 2 s, then SiH3CH3 at 100 Pa for 10 s, each followed by 5 s in vacuum.", "method": {"slab": "The slab was cut from the crystal at rev-vdW-DF2's lattice (a = 3.537, b = 13.585, c = 3.572 Å), and is 8.6 Å thick, with its lowest 56% of atoms held and Si outermost. In rev-vdW-DF2 it had the lowest surface energy, by only 0.1%, of 34 endings of 9 low-index faces that aren't polar, each in its smallest cell, at chemical potentials midway between those of the film's equilibria with its two neighbouring solids.", "dft": "Plane-wave PAW DFT in our DFT code. Each adsorbed fragment and each step was calculated alone on a slab about 11 to 14 Å wide. Learned potentials proposed poses and paths, and rev-vdW-DF2 gave the structures and the adsorbates' harmonic vibrations. r²SCAN+rVV10, optB88-vdW and RPBE are single points on those. optB88-vdW is close kin to rev-vdW-DF2, so their agreement shows little. RPBE has no dispersion, and can leave a molecule unbound on those structures, which acts as a false barrier to its landing, so its kinetics means little for bulky precursors.", "network": "The steps were listed by rule: the loss of each ligand, the scissions of small fragments, chosen transfers of H and of ligands, and the ways to volatile products. A step outside that list may be faster. A metal complex or silane that any of our cycles doses is taken only in the pose in which it lands, even where a step makes it on the face. Some have a form that is lower by 0.2 to about 2 eV, so such a step can be far too slow. No step here joins C* to C2*, which can matter. ", "rates": "Harmonic transition-state theory, on the adsorbates' own modes less a saddle's lowest, with those under 50 cm⁻¹ raised to that, and ideal gases with their full entropy. There's no tunnelling, and equivalent paths count once. Diffusion and a molecule's landing in its adsorbed state are assumed to have no barrier. An atom joins or leaves a solid, with no barrier, as a bare adatom. On a flat face a lone one usually lies well above the solid, so the last ligand may leave more easily at a real step or island. A metal atom can also do so with one of the face's O, as at a kink, and in a further run with one halogen. Either can give etching, which may or may not be real. Where DFT's layers of a compound film's own elements, or of Al or Zn, gather into islands, atoms also pass straight between those and the solids, which can speed etching as well as growth, though a step's values are a lone adatom's. Other atoms first have to leave theirs.", "simulation": "Our own mean-field rate equations, with 15 sites a nm² and nothing fitted to measurements, ran from the clean face for up to 100 cycles. Residues can go on building up for thousands, so even a growth that isn't marked as still changing may later fall, or stop. By-products never return, one with a metal, Si or B but no C or H leaves no faster than its vapour pressure in that functional allows (where it isn't also a reactant, and the calculated solids and 100 Pa of O2 can make it up; RPBE's is often many powers of ten above the others', and can give false etching), and the face keeps its structure. In a cycle, residues stay on top and block the face, and a solid that their chemical potentials favour is only noted. The precursor was also run by itself, on the steps that all its cycles on this face share, and once more with its metal's carbides, nitrides, oxides and phosphides free to grow and one atomic layer of the film within reach. Any carbon of its own can also become graphite, with no barrier, in a third such run, and in no other. In those three its own O, and its N except on a nitride, are crowded as its other fragments are. No other solid has a surface of its own, so the model can miss the growth of an oxide that ends a real window. The cycles ended sooner only where they repeated exactly, or were very slow to integrate. Any others are marked as still changing if their deposit varied by over 5% plus 0.005 atoms a nm² in the last 30, unless they swing. A swing's mean can depend on the time steps. The metal and each calculated compound of the film's two elements can grow, with no barrier to nucleation or to mixing, though a bare metal atom reaches a compound only through its pure solid, and one atomic layer of the earlier film can react in each cycle, or in the whole of a reactant's run by itself. Many windows rest on that depth. Si or B that nothing takes up stays adsorbed, so its dose limits itself by assumption. Bare foreign adatoms that are under 1e-20 a site name no solid, unless the face also holds islands of them, or bare carbon chains.", "crowding": "A fragment's binding weakens as in DFT's layers of it, or of one with the same two or more atoms other than H, and steeply beyond the densest, which a small cell can make too sharp for a large ligand. Any other, and NH3, is raised by the layer's spreading pressure times its van der Waals footprint, and if it's volatile by at most its binding. Any attraction in DFT's layers is left out, unless single atoms gather into islands. A gas with a calculated vapour pressure counts as volatile above 1e-4 Pa, a sharp switch that can itself start or stop the growth. Only this cycle's own layers lend their curves, so another cycle on this face may crowd the same fragment differently. A molecule that may lie on top of the layer takes almost no room, so one that evaporates slowly can pile up past a layer. A metal complex's saddle is raised as its reactants are, and any other by the mean of its two sides. There are no hydrogen bonds between unlike species, so NH3 and H2O are hindered too much. In 5678 of our rev-vdW-DF2 calculations of a fragment or a saddle in a layer of another, made after this rule was chosen, the mean rise was 0.52 eV, and 0.80 eV by this rule, whose mean error was 0.50 eV (77% of the rises' mean size). 40% of those layers were of O, CO, Cl or F, and 75% on pure metals. A full layer can jam, since a step's products need their whole size in it, which can give a false lack of growth. Growth can be very sensitive to those sizes: making one residue 7% smaller cut one cycle's a hundredfold, and giving fragments that differ only in H their own sizes, in place of one, moved some onsets by over 200 K, in several functionals alike. The model also assumes that H crowds only H, that bare metal atoms crowd only each other, that a co-reactant's own O, N, halogen, Si, B, Al or Zn species crowd only each other (but for O beside a halide or oxide precursor), and that all the rest crowd each other. In DFT's layers those groups do crowd each other. The assumption stands in for a real layer's defects and for reactions on top of it, so the groups' amounts can add up to more than a real face holds. One further run has a single group."}, "checks_against_measurements": ["This model missed our pass mark against published processes (70% of each outcome right, and temperatures within 50 K, better than guessing their median and 75% in order). So did an earlier version, whose cases guided its changes. It ran at its own doses, on flat faces, and is fitted to no case, but wasn't built blind to any. Growth counted, self-limited or not, at any temperature that the paper tried, unless one foreign solid stayed favoured. The figures are rev-vdW-DF2's. Its new cases are too few for a pass. Of 6 processes that grew the metal, it grew it in 3, but all of those are just old cases with one more dose. In 6 that grew an oxide or a nitride, it grew no metal, but nothing else either. For 7 precursors, its temperatures of decomposition were a mean 219 K from the published ones (42% of the absolute temperature; +162 K with its sign), or 120 K (23%; +40 K) if their carbon can become graphite, against 85 K for guessing their median. Many of the published ones are only upper bounds, and one is disputed. On the old cases, which are no test of the changes, it grew the metal in 19 of the 24 that did (RPBE in 4, and rev-vdW-DF2 in 2 if every adsorbate crowds every other), and wrongly in 3 of the 11 that didn't. It was off by 78 K (16%; +58 K) in 18 lowest reported temperatures of growth, against 47 K for guessing, and by 267 K (50%; +255 K) in 8 of decomposition, or 126 K (24%; +37 K) with graphite, against 86 K. Temperatures outside 50 to 650 °C count as those ends, and without graphite 9 of the 15 precursors didn't decompose below 650 °C. Most of the processes that grew the metal burn the ligands of Ru, Rh or Ir, and none confirms the model's growth from a chloride, or of a silicide or an aluminide.", "The model also missed our pass mark on published processes for Co, Cu, Ni, Pt, W and four nitrides, with no silicide or aluminide among them. They were listed beforehand, but the model was then changed after runs on closely related cycles, and a few weren't calculated. In rev-vdW-DF2 it grew the metal in 13 of 15 that did (7 if every adsorbate crowds every other, and 4 in RPBE), though two of those were only a Cu precursor's own decomposition. The count stayed at 13 until more of nitrogen's steps were added, which made it 14, but that came after these results had been seen, so the gain is no test. It grew the metal in just 2 of 12 more that had been set aside as poorer tests. It grew a conducting nitride in 2 of 10 that did, and only from 450 °C. Of 28 that gave an oxide, another nitride or nothing, it wrongly grew the conductor in 11 (4 with that crowding), and nothing in 14. With O₂ or O₃ as the only co-reactant, all 12 processes of Co, Cu, Ni and W really gave oxides, but it gave the metal in 7. It was off by a mean 122 K (23% of the absolute temperature; +89 K with its sign) in 11 lowest reported temperatures of growth, most of all on the nitrides, against 79 K for guessing their median. In 11 temperatures of decomposition, many only bounds and none on Cu or Ni, it was off by 264 K (51%; +264 K), or 135 K (26%; +84 K) with graphite, against 66 K. Those figures count as 650 °C the 2 that didn't grow below that, and the 7 that didn't decompose (1 with graphite).", "Against the tabulated enthalpies of 26 whole reactions of 12 precursors (halides, carbonyls and RuO₄), for each molecule of precursor, the mean absolute error was 1.57 eV (47% of the mean size) in rev-vdW-DF2, 1.59 (47%) in r²SCAN+rVV10, 1.94 (57%) in optB88-vdW and 1.76 (52%) in RPBE. Every one was too far uphill in every method, so the methods' spread doesn't show this error. VASP repeated three of them in all but RPBE, and was a further 0.05 to 0.36 eV uphill (2% to 13% of the error). In rev-vdW-DF2, 93 differences between them of over 0.3 eV (5.1 on average) were 15% off, and 95% had the right sign. So rev-vdW-DF2 missed our pass mark (0.5 eV and 15%). For 3 that burn two precursors' ligands, the mean absolute error was 5.53 eV (8.9% of the mean size) in rev-vdW-DF2, 4.46 (7.1%) in r²SCAN+rVV10, 5.67 (9.1%) in optB88-vdW and 4.88 (7.8%) in RPBE. So rev-vdW-DF2 missed our pass mark (the same).", "Against 15 barriers of small molecules on Ru, Rh, Ir and NiAl, derived from measurements (three are those of functionals that match molecular beams, one of them RPBE), the mean absolute error was 0.41 eV (46% of the mean size) in rev-vdW-DF2, 0.50 (55%) in r²SCAN+rVV10, 0.35 (39%) in optB88-vdW and 0.16 (18%) in RPBE. On average rev-vdW-DF2 put the 7 from the gas 0.56 eV (77%) too low, the 5 splittings on the surface 0.29 eV (31%) too low and the 3 recombinations 0.28 eV (22%) too high. In rev-vdW-DF2, 29 differences between them of over 0.2 eV (0.87 on average) were 58% off, and 86% had the right sign. So rev-vdW-DF2 missed our pass mark (0.2 eV and 25%, with differences under 50% off and 85% right in sign). RPBE met it. Trends between faces are barely tested. No measured case had a halogen, a precursor or a large ligand, or was on Mo or a silicide.", "Against 9 binding energies of H, O and small molecules on Ru, Rh and Ir, derived from measurements, the mean absolute error was 0.33 eV (29% of the mean size) in rev-vdW-DF2, 0.49 (43%) in r²SCAN+rVV10, 0.33 (29%) in optB88-vdW and 0.29 (25%) in RPBE. In rev-vdW-DF2, all of them were too strong. RPBE's error is mostly that of NH₃ and two alkanes, which it binds too weakly or not at all. In rev-vdW-DF2, 7 differences between them of over 0.2 eV (0.61 on average) were 25% off, and 100% had the right sign. So rev-vdW-DF2 missed our pass mark (0.2 eV and 25%, with differences under 50% off and 85% right in sign). Trends between faces are barely tested. No measured case had a halogen, a precursor or a large ligand, or was on Mo or a compound."], "this_network": {"fragments": 48, "steps": {"with a saddle": 70, "with an estimated top": 3, "dropped, since a fragment of theirs falls apart by itself": 1}, "layers": 12}, "how_steps_are_given": "Each functional's list is the reaction energy and the barrier (electronic, in eV), and log10 of the rate constant per second at 200, 300 and 400 °C. All are for the bare face, and count from reactants that lie apart, so crowding changes them. A rate is the constant times each reactant's coverage, and a landing's is for one site at its dose's pressure. The bonds and the prefactor are rev-vdW-DF2's, and the prefactor goes with the electronic barrier at 300 °C. The lists of fastest steps rank only scissions, chosen transfers and desorption, and not additions or most other reverse steps, which may be faster.", "cycle": {"simulation": "rev-vdW-DF2's at 400 °C", "outcome": "self-limited growth, with solid C favoured", "its last cycle's balance for each Ti atom, to two figures, without traces but with side reactions, which an endless supply of gas can make huge": "4.1 TiF4(g) + 5.6 SiH3CH3(g) → TiSi2(s) + 3.1 TiF3(g) + 3.6 SiF2(g) + 2.8 C2H2(g) + 14 H2(g)", "route": "One closed route along that cycle's net flows, for one unit of TiSi2. Others run beside it, so its net reaction needn't be the balance.", "net": {"reaction": "TiF4(g) + 4 SiH3CH3(g) → TiSi2(s) + 2 SiF2(g) + 2 C2H2(g) + 10 H2(g)", "electronic energy, and free energy at 200, 300 and 400 °C with each gas at 1 bar, in eV": {"rev-vdW-DF2": [9.46, 3.22, 2.16, 1.07], "r²SCAN+rVV10": [10.98, 4.74, 3.67, 2.59], "optB88-vdW": [9.79, 3.55, 2.49, 1.4], "RPBE": [10.13, 3.88, 2.82, 1.73]}, "agreement": "The functionals agree on the sign at 300 °C, where they differ by up to 1.51 eV, or 54% of its mean size.", "by_other_methods": {"about": "Enthalpy at 298 K, partly from measurement. The gases and the solid's free atoms are in each method, in Gaussians, with rev-vdW-DF2's vibrations. The atoms condense by their elements' measured enthalpies of sublimation (CRC Handbook, 2000), and a compound forms from its elements in rev-vdW-DF2. It has no spin–orbit coupling, whose lowering of a heavy atom would put deposition further downhill. No rate or simulation uses it. Against the tabulated enthalpies of 12 reductions of gaseous halides and oxides by H₂, the mean absolute error was 0.46 eV (20% of the mean size) in ωB97M-V, 0.55 (23%) in ωB97M(2) and 0.35 (15%) in CCSD(T). So ωB97M-V missed our pass mark (0.5 eV and 15%). On the 26 reactions by which the slabs' methods were checked, the mean absolute error was 0.72 eV (21% of the mean size) in ωB97M-V, 0.85 (25%) in ωB97M(2) and 0.32 (9.4%) in CCSD(T). On the 3 that burn ligands, the mean absolute error was 1.68 eV (2.7% of the mean size) in ωB97M-V, 1.68 (2.7%) in ωB97M(2) and 0.32 (2.1%) in CCSD(T) (on the 1 that gave a value). No scored case had Rh or Ir.", "enthalpy_at_25_°C_eV": {"CCSD(T)": 7.78, "ωB97M-V": 7.97, "ωB97M(2)": 8.22}}}, "doses": [{"dose": "TiF4", "sum": "TiF4(g) + 4 Si* → TiSi2(s) + 2 SiF2(g)", "steps": [{"step": "TiF4(g) → TiF4*", "rev-vdW-DF2": [-0.27, 0.0, 3.9, 3.8, 3.7], "r²SCAN+rVV10": [-0.36, 0.0, 3.9, 3.8, 3.8], "optB88-vdW": [-0.37, 0.0, 3.9, 3.8, 3.8], "RPBE": [0.17, 0.17, -0.6, 0.0, 0.4]}, {"step": "TiF4* → TiF3* + F*", "rev-vdW-DF2": [-0.93, 0.18, 10.1, 10.4, 10.6], "r²SCAN+rVV10": [-1.22, 0.2, 9.9, 10.2, 10.5], "optB88-vdW": [-0.92, 0.14, 10.6, 10.8, 11.0], "RPBE": [-0.11, 0.5, 6.7, 7.6, 8.3], "bonds_at_the_saddle": "Ti–F 3.38 Å", "log10_prefactor": 12.0}, {"step": "TiF3* → TiF2* + F*", "rev-vdW-DF2": [0.23, 0.73, 5.2, 6.6, 7.5], "r²SCAN+rVV10": [0.26, 0.77, 4.7, 6.2, 7.2], "optB88-vdW": [0.27, 0.73, 5.2, 6.6, 7.5], "RPBE": [0.12, 0.6, 6.6, 7.7, 8.5], "bonds_at_the_saddle": "Ti–F 3.04 Å", "log10_prefactor": 13.0}, {"step": "TiF2* → TiF* + F*", "rev-vdW-DF2": [-0.01, 0.59, 7.2, 8.3, 9.1], "r²SCAN+rVV10": [-0.05, 0.6, 7.1, 8.2, 8.9], "optB88-vdW": [0.07, 0.65, 6.6, 7.8, 8.6], "RPBE": [-0.1, 0.39, 9.3, 10.0, 10.5], "bonds_at_the_saddle": "Ti–F 1.95 Å", "log10_prefactor": 13.5}, {"step": "TiF* → Ti* + F*", "rev-vdW-DF2": [0.89, 1.04, 1.2, 3.1, 4.5], "r²SCAN+rVV10": [0.84, 1.05, 1.1, 3.0, 4.4], "optB88-vdW": [0.91, 1.05, 1.1, 3.1, 4.4], "RPBE": [1.05, 1.05, 1.2, 3.1, 4.5], "bonds_at_the_saddle": "Ti–F 2.92 Å", "log10_prefactor": 12.3}, {"step": "Si* + F* → SiF*", "times": "2", "rev-vdW-DF2": [-0.23, 0.93, 2.8, 4.5, 5.7], "r²SCAN+rVV10": [-0.2, 1.13, 0.6, 2.7, 4.2], "optB88-vdW": [-0.15, 0.82, 3.9, 5.4, 6.5], "RPBE": [-0.35, 1.02, 1.9, 3.7, 5.1], "bonds_at_the_saddle": "F–Si 2.17 Å", "log10_prefactor": 12.7}, {"step": "SiF* + F* → SiF2*", "times": "2", "rev-vdW-DF2": [0.11, 0.88, 3.6, 5.2, 6.4], "r²SCAN+rVV10": [0.09, 1.04, 1.9, 3.8, 5.2], "optB88-vdW": [0.02, 0.87, 3.7, 5.3, 6.4], "RPBE": [-0.01, 0.83, 4.1, 5.6, 6.7], "bonds_at_the_saddle": "F–Si 1.85 Å", "log10_prefactor": 12.9}, {"step": "SiF2* → SiF2(g)", "times": "2", "rev-vdW-DF2": [1.91, 1.91, -2.5, 0.8, 3.1], "r²SCAN+rVV10": [2.39, 2.39, -7.7, -3.4, -0.5], "optB88-vdW": [1.86, 1.86, -2.0, 1.3, 3.5], "RPBE": [1.52, 1.52, 1.7, 4.3, 6.1], "log10_prefactor": 17.6}, {"step": "Ti* → Ti(s)", "reaction_energy_eV": {"rev-vdW-DF2": 0.47, "r²SCAN+rVV10": 0.6, "optB88-vdW": 0.43, "RPBE": 0.49}}, {"step": "1/2 Ti(s) + Si* → 1/2 TiSi2(s)", "times": "2", "reaction_energy_eV": {"rev-vdW-DF2": -0.81, "r²SCAN+rVV10": -0.82, "optB88-vdW": -0.71, "RPBE": -0.78}}]}, {"dose": "SiH3CH3", "sum": "4 SiH3CH3(g) → 2 C2H2(g) + 10 H2(g) + 4 Si*", "steps": [{"step": "SiH3CH3(g) → SiH3CH3*", "times": "4", "rev-vdW-DF2": [-0.33, 0.0, 5.1, 5.0, 4.9], "r²SCAN+rVV10": [-0.33, 0.0, 5.1, 5.0, 4.9], "optB88-vdW": [-0.35, 0.0, 5.1, 5.0, 5.0], "RPBE": [0.3, 0.3, -1.1, -0.4, 0.2]}, {"step": "SiH3CH3* → SiH2CH3* + H*", "times": "4", "note": "Its top is the highest of several saddles.", "rev-vdW-DF2": [-1.14, 0.06, 11.8, 11.8, 11.8], "r²SCAN+rVV10": [-1.33, 0.0, 12.8, 12.6, 12.5], "optB88-vdW": [-1.06, 0.17, 10.6, 10.8, 10.9], "RPBE": [-1.01, 0.19, 10.4, 10.6, 10.8], "bonds_at_the_saddle": "Si–H 1.90 Å", "log10_prefactor": 12.3}, {"step": "SiH2CH3* → SiHCH3* + H*", "times": "4", "rev-vdW-DF2": [-0.07, 0.38, 9.5, 10.1, 10.5], "r²SCAN+rVV10": [-0.2, 0.41, 9.1, 9.8, 10.2], "optB88-vdW": [0.02, 0.47, 8.5, 9.2, 9.8], "RPBE": [-0.02, 0.46, 8.7, 9.4, 9.9], "bonds_at_the_saddle": "Si–H 1.83 Å", "log10_prefactor": 13.4}, {"step": "SiHCH3* → SiCH3* + H*", "times": "4", "rev-vdW-DF2": [-0.45, 0.24, 11.6, 12.0, 12.3], "r²SCAN+rVV10": [-0.46, 0.37, 10.2, 10.9, 11.3], "optB88-vdW": [-0.38, 0.32, 10.7, 11.3, 11.6], "RPBE": [-0.47, 0.24, 11.7, 12.0, 12.3], "bonds_at_the_saddle": "Si–H 2.17 Å", "log10_prefactor": 14.1}, {"step": "SiCH3* → CH3* + Si*", "times": "4", "rev-vdW-DF2": [0.03, 1.55, -3.1, -0.3, 1.7], "r²SCAN+rVV10": [-0.02, 1.71, -4.7, -1.6, 0.6], "optB88-vdW": [-0.01, 1.57, -3.4, -0.5, 1.6], "RPBE": [0.24, 1.6, -3.6, -0.7, 1.4], "bonds_at_the_saddle": "C–Si 2.29 Å", "log10_prefactor": 13.4}, {"step": "CH3* → CH2* + H*", "times": "4", "rev-vdW-DF2": [0.42, 0.92, 4.4, 5.9, 6.9], "r²SCAN+rVV10": [0.42, 1.0, 3.5, 5.1, 6.3], "optB88-vdW": [0.41, 0.94, 4.1, 5.7, 6.7], "RPBE": [0.51, 1.01, 3.4, 5.1, 6.2], "bonds_at_the_saddle": "C–H 1.79 Å", "log10_prefactor": 13.9}, {"step": "CH2* → CH* + H*", "times": "4", "rev-vdW-DF2": [-0.33, 0.75, 6.2, 7.3, 8.2], "r²SCAN+rVV10": [-0.45, 0.84, 5.2, 6.6, 7.5], "optB88-vdW": [-0.29, 0.82, 5.4, 6.8, 7.7], "RPBE": [-0.23, 0.87, 4.9, 6.3, 7.3], "bonds_at_the_saddle": "C–H 1.64 Å", "log10_prefactor": 14.0}, {"step": "2 H* → H2*", "times": "10", "note": "Its top is the highest of several saddles.", "rev-vdW-DF2": [0.77, 0.95, 3.6, 5.5, 6.8], "r²SCAN+rVV10": [0.99, 1.16, 1.5, 3.7, 5.3], "optB88-vdW": [0.72, 0.92, 4.0, 5.9, 7.1], "RPBE": [0.57, 0.84, 4.9, 6.5, 7.7], "bonds_at_the_saddle": "H–H 0.77 Å", "log10_prefactor": 13.9}, {"step": "H2* → H2(g)", "times": "10", "rev-vdW-DF2": [0.05, 0.05, 11.1, 11.0, 11.0], "r²SCAN+rVV10": [0.04, 0.04, 11.2, 11.1, 11.0], "optB88-vdW": [0.06, 0.06, 11.0, 10.9, 10.9], "RPBE": [-0.01, 0.0, 11.7, 11.5, 11.4], "log10_prefactor": 11.5}, {"step": "C2H2* → C2H2(g)", "times": "2", "rev-vdW-DF2": [2.42, 2.42, -7.8, -3.4, -0.4], "r²SCAN+rVV10": [2.62, 2.62, -9.9, -5.2, -1.9], "optB88-vdW": [2.34, 2.34, -6.9, -2.7, 0.2], "RPBE": [1.76, 1.76, -0.8, 2.3, 4.5], "log10_prefactor": 17.8}, {"step": "CHC* → C2* + H*", "times": "2", "rev-vdW-DF2": [0.37, 1.25, 1.1, 3.2, 4.7], "r²SCAN+rVV10": [0.26, 1.29, 0.8, 2.9, 4.5], "optB88-vdW": [0.4, 1.29, 0.8, 2.9, 4.5], "RPBE": [0.35, 1.34, 0.1, 2.4, 4.0], "bonds_at_the_saddle": "C–H 1.50 Å", "log10_prefactor": 14.2}, {"step": "C2* → 2 C*", "times": "2", "rev-vdW-DF2": [-0.84, 0.88, 4.4, 6.0, 7.1], "r²SCAN+rVV10": [-0.97, 0.98, 3.3, 5.1, 6.4], "optB88-vdW": [-0.97, 0.83, 4.9, 6.4, 7.5], "RPBE": [-0.67, 1.02, 2.9, 4.7, 6.0], "bonds_at_the_saddle": "C–C 1.94 Å", "log10_prefactor": 13.7}, {"step": "CH* + C* → CHC*", "times": "4", "rev-vdW-DF2": [0.67, 1.46, -2.6, 0.1, 2.0], "r²SCAN+rVV10": [0.9, 1.62, -4.4, -1.4, 0.7], "optB88-vdW": [0.71, 1.52, -3.3, -0.5, 1.5], "RPBE": [0.62, 1.4, -2.0, 0.6, 2.4], "bonds_at_the_saddle": "C–C 1.98 Å", "log10_prefactor": 12.9}, {"step": "CHC* + H* → C2H2*", "times": "2", "rev-vdW-DF2": [-0.1, 0.41, 8.8, 9.5, 10.0], "r²SCAN+rVV10": [-0.15, 0.45, 8.3, 9.1, 9.7], "optB88-vdW": [-0.12, 0.44, 8.4, 9.2, 9.7], "RPBE": [-0.25, 0.41, 8.7, 9.5, 10.0], "bonds_at_the_saddle": "C–H 1.56 Å", "log10_prefactor": 13.1}]}]}, "competing_reactions": {"fastest_steps_of_each_reactant_and_ligand": {"TiF4*": [{"step": "TiF4* → TiF4(g)", "rev-vdW-DF2": [0.27, 0.27, 12.7, 13.0, 13.1], "r²SCAN+rVV10": [0.36, 0.36, 11.7, 12.2, 12.5], "optB88-vdW": [0.37, 0.37, 11.6, 12.1, 12.4], "RPBE": [-0.17, 0.0, 13.0, 13.1, 13.1], "log10_prefactor": 15.4}, {"step": "TiF4* → TiF3* + F*", "values": "as above"}, {"step": "TiF4* + Si* → TiF3* + SiF*", "note": "Its top is the highest of several saddles.", "rev-vdW-DF2": [-1.16, 0.27, 8.9, 9.4, 9.7], "r²SCAN+rVV10": [-1.41, 0.2, 9.7, 10.0, 10.3], "optB88-vdW": [-1.07, 0.27, 9.0, 9.4, 9.8], "RPBE": [-0.46, 0.75, 3.8, 5.2, 6.1], "bonds_at_the_saddle": "Ti–F 1.91 Å, F–Si 2.05 Å", "log10_prefactor": 11.8}], "SiH3CH3*": [{"step": "SiH3CH3* → SiH3CH3(g)", "rev-vdW-DF2": [0.33, 0.33, 12.5, 12.9, 13.1], "r²SCAN+rVV10": [0.33, 0.33, 12.5, 13.0, 13.1], "optB88-vdW": [0.35, 0.35, 12.3, 12.8, 13.1], "RPBE": [-0.3, 0.0, 13.0, 13.1, 13.1], "log10_prefactor": 15.8}, {"step": "SiH3CH3* → SiH2CH3* + H*", "values": "as above"}, {"step": "SiH3CH3* → SiH3* + CH3*", "rev-vdW-DF2": [-1.11, -3.2, -0.6, 1.2], "r²SCAN+rVV10": [-1.31, 1.51, -3.8, -1.1, 0.8], "optB88-vdW": [-1.02, 1.56, -4.3, -1.5, 0.5], "RPBE": [-0.85, 1.64, -5.2, -2.2, -0.2], "bonds_at_the_saddle": "C–Si 2.29 Å", "log10_prefactor": 12.2}]}, "the_precursor_alone": {"about": "One dose and purge of the precursor on the clean face at 400 °C, in rev-vdW-DF2's simulation.", "gases_given_off_less_taken_up_per_nm2": {"SiF2(g)": 2.5, "TiF4(g)": -2.1, "TiF3(g)": 0.4, "SiF4(g)": 0.047}, "left_on_each_nm2": {"Si*": 3.5, "TiF*": 2.2}, "one_of_its_routes": "5/4 TiSi2(s) + TiF4(g) → 1/4 Ti5Si4(s) + TiF* + 3/2 SiF2(g)", "steps": [{"step": "TiF4(g) → TiF4*", "values": "as above"}, {"step": "TiF4* → TiF3* + F*", "values": "as above"}, {"step": "TiF3* → TiF2* + F*", "values": "as above"}, {"step": "TiF2* → TiF* + F*", "values": "as above"}, {"step": "5/6 TiSi2(s) → 1/6 Ti5Si4(s) + Si*", "times": "3/2", "reaction_energy_eV": {"rev-vdW-DF2": 0.17, "r²SCAN+rVV10": 0.1, "optB88-vdW": 0.05, "RPBE": 0.15}}, {"step": "Si* + F* → SiF*", "times": "3/2", "values": "as above"}, {"step": "SiF* + F* → SiF2*", "times": "3/2", "values": "as above"}, {"step": "SiF2* → SiF2(g)", "times": "3/2", "values": "as above"}]}, "by_thermodynamics": {"about": "Each reactant's most favourable overall reaction by itself or with the film, whatever its rate, among the calculated solids and this network's gases, by rev-vdW-DF2's free energy at 300 °C.", "TiF4": {"reaction": "2 TiSi2(s) + TiF4(g) → 3 TiSi(s) + SiF4(g)", "electronic energy, and free energy at 200, 300 and 400 °C with each gas at 1 bar, in eV": {"rev-vdW-DF2": [-0.56, -0.35, -0.31, -0.28], "r²SCAN+rVV10": [-1.02, -0.81, -0.77, -0.74], "optB88-vdW": [-0.76, -0.55, -0.51, -0.48], "RPBE": [-0.28, -0.07, -0.03, 0.01]}, "agreement": "The functionals agree on the sign at 300 °C, where they differ by up to 0.74 eV, or 183% of its mean size."}, "SiH3CH3": {"reaction": "SiH3CH3(g) → SiC(s) + 3 H2(g)", "electronic energy, and free energy at 200, 300 and 400 °C with each gas at 1 bar, in eV": {"rev-vdW-DF2": [-0.01, -1.2, -1.38, -1.57], "r²SCAN+rVV10": [0.08, -1.11, -1.29, -1.48], "optB88-vdW": [0.03, -1.17, -1.35, -1.53], "RPBE": [0.6, -0.59, -0.77, -0.96]}, "agreement": "The functionals agree on the sign at 300 °C, where they differ by up to 0.61 eV, or 51% of its mean size."}}, "decomposition_in_the_gas": {"method": "Single points in Gaussian bases in our DFT code, on PBE0-D3(BJ) structures, for the single steps that a search with the learned potential OrbMol-v2 found likeliest. Saddles have transition-state theory's rates, and bonds that break without one a ceiling, from rejoining at every collision. The rates are for 10 Pa of the vapour in 100 Pa of N2, and are forward ones alone, so less is lost where the products rejoin. Surfaces, chains and routes of several steps aren't counted, and can be far faster. Against 5 measured rates of silanes' and aluminium alkyls' eliminations at high pressure, the rates were off by a mean factor of 18.1 in ωB97M-V, 19.8 in PBE0-D3(BJ) and 86.0 in r²SCAN-D4. As free-energy barriers, in ωB97M-V, 8 differences between them of over 0.2 eV (0.68 on average) were 29% off, and 100% had the right sign. So ωB97M-V missed our pass mark (tenfold, with differences under 50% off and 85% right in sign). No transition metal's rate was checked, nor the slowing at low pressure. These rates aren't in the simulation.", "TiF4": {"fastest_at_400_°C": "TiF4 → TiF3 + F", "log10 of a ceiling on the calculated channels' forward rate per second at 200, 300 and 400 °C": {"ωB97M-V": [-42.3, -32.2, -25.2], "PBE0-D3(BJ)": [-42.5, -32.3, -25.3], "r²SCAN-D4": [-46.8, -35.9, -28.3], "ωB97M(2)": [-43.5, -33.2, -26.0], "CCSD(T)": [-43.4, -33.1, -26.0]}}, "SiH3CH3": {"fastest_at_400_°C": "SiH3CH3 → SiHCH3 + H2", "doubts": ["This molecule is one of the check's. At 915 °C and high pressure, ωB97M-V's rate for single molecules is 1.8 times too slow."], "log10 of the calculated channels' forward rate per second at 200, 300 and 400 °C": {"ωB97M-V": [-14.1, -9.2, -5.7], "PBE0-D3(BJ)": [-12.9, -8.2, -4.9], "r²SCAN-D4": [-12.6, -7.9, -4.7], "ωB97M(2)": [-15.1, -10.0, -6.4], "CCSD(T)": [-14.6, -9.5, -6.0]}}}}, "simulated_growth": {"about": "Simulated every 25 °C. Growth is the metal's atoms a nm² in the last cycle, and counts from 0.15. It's unlimited, as in chemical vapour deposition, if it's over 30 or if a dose of the precursor by itself still deposits over a quarter as much after 200 to 1,900 s of it, on the shared steps, which lack any traps or routes that this cycle's add. That deposit may then still be changing, by tenfold or more. What one reactant deposits otherwise is named at about that share, and etching is a net loss of the metal. Such rates assume an endless supply of gas. Self-limited growth needn't be saturated, since the cycle may clear the residues that stop a reactant by itself. A window is where growth is self-limited, the metal's share of the deposit is within 9 at.% of the film's, the precursor doesn't go on depositing with its residues, and no foreign solid is named. One is named only if it's favoured at the end of every dose (in unlimited growth, of the precursor's), among the elements and the incomplete set of compounds, nearly all binary, that were calculated. The face also has to hold over one atom a nm² of each of its foreign elements, even if only in whole ligands, so a solid may be favoured within a window too. Of several, the one that gains most for each of its atoms is named, though another may be more stable. Where the cycles swing, and no solid passes that test in all of them, one that passes it in over half of them is named. All four functionals put every checked deposition from a halide, a carbonyl or RuO4 too far uphill, by about half of its enthalpy's mean size, so a lack of growth, or etching, may be false even where they agree.", "doubt": "TiF3 leaves as fast as its vapour pressure in the model allows at 375 to 425 °C in r²SCAN+rVV10; 325 to 350 °C in optB88-vdW. That rate is an upper bound, and the pressure can be several powers of ten off, so any etching, onset or end of growth there is unsure.", "rev-vdW-DF2": {"outcomes": {"50 °C": "no growth of TiSi2", "75 to 100 °C": "no growth of TiSi2, with solid SiC favoured", "125 to 175 °C": "no growth of TiSi2, with solid TiC favoured", "200 to 375 °C": "no growth of TiSi2, with solid C favoured", "400 to 650 °C": "self-limited growth, with solid C favoured"}, "°C": [100, 150, 200, 250, 300, 350, 400], "Ti in a cycle": [0, 0.007, 0, 0.0084, 0.0057, 0.068, 0.23], "Si in a cycle": [0, 0.0069, 0, 0.017, 0.011, 0.14, 0.46], "Ti from the precursor alone": [0, 0.029, 0, 0, 0, -0.015, "etches all within reach"], "still_changing_in_the_last_cycle": "175 and 250 to 275 °C", "earlier_cycles_that_did_grow_where_the_last_doesn't,_if_ten_or_more": {"175 °C": 22, "200 °C": 12}, "at_375_°C_where_the_cycles_give_no_growth": {"left_on_each_nm2": {"Si*": 14, "C2*": 5.8, "C*": 0.49, "SiCH3*": 0.32}, "most_limiting_step": "C2H2* → C2H2(g), in the dose and purge of SiH3CH3. Its barrier on the bare face is 2.42 eV. Made ten times faster both ways, it raises the growth a few cycles later from 0.14 to 0.88, the most of 15 tried that pile up no residue. Over the last 20 of 200 more cycles the mean growth is 0.87 with that haste, and 0.14 without."}}, "r²SCAN+rVV10": {"outcomes": {"50 °C": "no growth of TiSi2, with solid TiF3 favoured", "75 to 175 °C": "no growth of TiSi2, with solid SiC favoured", "200 to 250 °C": "no growth of TiSi2, with solid TiC favoured", "275 to 350 °C": "no growth of TiSi2, with solid C favoured", "375 °C": "self-limited growth, off the film's composition, with solid C favoured", "400 to 650 °C": "self-limited growth, with solid C favoured"}, "°C": [100, 150, 200, 250, 300, 350, 400], "Ti in a cycle": [0, 0, 0.0057, 0.0075, 0.012, 0.086, 0.33], "Si in a cycle": [0, 0, 0.0057, 0.0073, 0.018, 0.086, 0.64], "Ti from the precursor alone": [0, 0, 0.01, -0.015, 0.005, 0, "etches all within reach"], "still_changing_in_the_last_cycle": "250 and 300 to 350 °C", "earlier_cycles_that_did_grow_where_the_last_doesn't,_if_ten_or_more": {"350 °C": 28}, "at_350_°C_where_the_cycles_give_no_growth": {"left_on_each_nm2": {"C2*": 6.8, "SiCH3*": 6.6, "C*": 0.25}, "most_limiting_step": "None was found within a few cycles, but making C2H2* → C2H2(g) ten times faster both ways helps later. Over the last 20 of 200 more cycles the mean growth is 0.14 with that haste, and 0.078 without. No other step was followed so long."}}, "optB88-vdW": {"outcomes": {"50 °C": "no growth of TiSi2", "75 to 100 °C": "no growth of TiSi2, with solid SiC favoured", "125 to 225 °C": "no growth of TiSi2, with solid TiC favoured", "250 to 325 °C": "no growth of TiSi2, with solid C favoured", "350 to 475 °C": "self-limited growth, with solid C favoured", "500 to 650 °C": "self-limited growth, with solid C favoured; a dose converts or removes nearly all of the main solid within reach, so the amounts may depend on that assumed depth"}, "°C": [100, 150, 200, 250, 300, 350, 400], "Ti in a cycle": [0.012, 0, 0.023, 0.01, 0.058, 0.27, 1.4], "Si in a cycle": [0, 0, 0.011, 0.0065, 0.059, 0.54, 2.7], "Ti from the precursor alone": [0, 0, 0, 0, 0, -0.026, "etches all within reach"], "still_changing_in_the_last_cycle": "225 °C", "earlier_cycles_that_did_grow_where_the_last_doesn't,_if_ten_or_more": {"125 °C": 18, "300 °C": 15, "325 °C": 28}, "at_325_°C_where_the_cycles_give_no_growth": {"left_on_each_nm2": {"SiCH3*": 6.5, "C2*": 3.6, "C*": 1.5, "Si*": 0.13}, "most_limiting_step": "SiF2CH3* + F* → SiF3CH3*, in the dose and purge of TiF4. Its barrier on the bare face is 0.90 eV. Made ten times faster both ways, it raises the growth a few cycles later from 0.14 to 0.33, the most of 16 tried that pile up no residue. Over the last 20 of 200 more cycles the mean growth is 0.24 with that haste, and 0.14 without."}}, "RPBE": {"outcomes": {"50 to 325 °C": "no growth of TiSi2", "350 to 375 °C": "no growth of TiSi2, with solid TiC favoured", "400 °C": "no growth of TiSi2, with solid SiC favoured", "425 to 600 °C": "no growth of TiSi2, with solid C favoured", "625 to 650 °C": "no growth of TiSi2, with solid SiC favoured"}, "°C": [100, 150, 200, 250, 300, 350, 400], "Ti in a cycle": [0, 0, 0, 0, 0, 0, 0], "Si in a cycle": [0, 0, 0, 0, 0.0051, 0.014, 0.023], "Ti from the precursor alone": [0, 0, 0, 0, 0, 0, 0], "still_changing_in_the_last_cycle": "400 to 425 and 550 °C", "at_400_°C_where_the_cycles_give_no_growth": {"left_on_each_nm2": {"Si*": 3.8, "C*": 3.2}, "most_limiting_step": "None was confirmed. Making TiF4* → TiF3* + F* ten times faster both ways raises the growth a few cycles later from 8.9e-06 to 7.8e-05, the most of 13 tried that pile up no residue, but that gain fades. Over the last 20 of 200 more cycles the mean growth is 1.6e-08 with that haste, and 1.9e-09 without. No other step was followed so long."}}, "rev-vdW-DF2, if every adsorbate crowds every other": {"50 °C": "no growth of TiSi2", "75 to 150 °C": "no growth of TiSi2, with solid SiC favoured", "175 to 300 °C": "no growth of TiSi2, with solid C favoured", "325 °C": "no growth of TiSi2, with solid TiC favoured", "350 to 375 °C": "self-limited growth, with solid TiC favoured", "400 to 500 °C": "self-limited growth, with solid TiC favoured; a dose converts or removes nearly all of the main solid within reach, so the amounts may depend on that assumed depth", "525 to 550 °C": "self-limited growth; a dose converts or removes nearly all of the main solid within reach, so the amounts may depend on that assumed depth", "575 to 650 °C": "no growth of TiSi2"}, "rev-vdW-DF2, if a metal atom can join or leave the film with one halogen, as at a kink": {"50 °C": "no growth of TiSi2", "75 to 100 °C": "no growth of TiSi2, with solid SiC favoured", "125 to 175 °C": "no growth of TiSi2, with solid TiC favoured", "200 to 375 °C": "no growth of TiSi2, with solid C favoured", "400 to 650 °C": "self-limited growth, with solid C favoured"}}, "one_simulated_cycle": {"about": "Cycle 23 of rev-vdW-DF2's simulation at 400 °C, on each nm². Only the largest amounts are given.", "doses": [{"dose": "TiF4", "gases_given_off_less_taken_up": {"TiF4(g)": -0.95, "SiF2(g)": 0.82, "TiF3(g)": 0.72, "H2(g)": 0.021}, "left_after_its_purge": {"Si*": 13, "C2*": 5.4, "C*": 0.64}, "change_in_solids": {"TiSi2(s)": 0.23}}, {"dose": "SiH3CH3", "gases_given_off_less_taken_up": {"H2(g)": 3.2, "SiH3CH3(g)": -1.3, "C2H2(g)": 0.64}, "left_after_its_purge": {"Si*": 15, "C2*": 5.4, "C*": 0.65, "SiCH3*": 0.058}, "change_in_solids": {}}]}, "simulated_window_up_to_400_°C": {"rev-vdW-DF2": "none", "r²SCAN+rVV10": "none", "optB88-vdW": "none", "RPBE": "none", "agreement": "No functional has one.", "rev-vdW-DF2, if every adsorbate crowds every other": "none", "rev-vdW-DF2, if a metal atom can join or leave the film with one halogen, as at a kink": "none", "self-limited growth, without the window's other conditions": {"rev-vdW-DF2": "400 °C", "r²SCAN+rVV10": "375 to 400 °C", "optB88-vdW": "350 to 400 °C", "RPBE": "none"}}}